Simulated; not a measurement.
{"formula": "Ba2Sn2Sb3", "space_group": "C2/m", "property": "plasma frequency and Fermi velocity", "method": {"name": "r²SCAN+rVV10", "program": "The DFT code and BoltzTraP2 26.3.1", "known_error": "In our tests on 28 metals, its plasma frequencies missed the measured ones by 13% in the median and were mostly too high, most of all in the magnets Fe and FeSn, at 1.7 and 2.6 times the measured."}, "notes": ["BoltzTraP2 interpolated the bands from 947 irreducible k-points. The sums over the Fermi surface are at 300 K, without spin–orbit coupling. The plasma frequency is Drude's, unscreened. All electrons are taken to have one mean free path λ, which isn't calculated. Correlations that make electrons heavier are left out."], "caution": "The crystal's structure or ground state is in some doubt; see the notes after the results.", "structure": {"cell": {"a": 16.703, "b": 5.176, "c": 13.815, "beta": 123.52}, "sites": [["Ba", "4i", 0.0893, 0, 0.3516], ["Ba", "4i", 0.1461, 0, 0.0562], ["Sn", "4i", 0.259, 0, 0.6879], ["Sn", "4i", 0.4168, 0, 0.2953], ["Sb", "4i", 0.1744, 0, 0.8254], ["Sb", "4i", 0.3292, 0, 0.4279], ["Sb", "4i", 0.4672, 0, 0.8708]], "relaxed_in": "r²SCAN+rVV10", "starting_structure": "a calculated one from the Alexandria database"}, "values": {"plasma_frequency_eV": 2.05, "rms_fermi_velocity_1e5_m_per_s": 5.33, "resistivity_times_mean_free_path_1e-16_ohm_m2": 66.2, "lowest_plasma_frequency_eV": 1.11, "highest_plasma_frequency_eV": 3.1, "resistivity_times_mean_free_path_along_best_axis_1e-16_ohm_m2": 30.8, "resistivity_times_mean_free_path_along_worst_axis_1e-16_ohm_m2": 189}, "ground_state": {"method": "r²SCAN+rVV10", "program": "dft", "energy_above_hull_meV_per_atom": 55, "magnetic_order": "none"}, "notes_on_the_results": {"notes": ["The plasma frequency is 3.10 eV along b, 1.30 at 11° from [101] and 1.11 at 2° from [10−1], with a root mean square of 2.05. On their own k-mesh, these sums have 0.20 states per eV and atom at the Fermi level.", "The resistivity times λ is 30.8 × 10⁻¹⁶ Ω m² along b, 131 at 18° from the normal to the ab plane and 189 at 18° from a, with a harmonic mean of 66.2.", "The remaining notes are on the crystal's structure and ground state.", "Started from a learned potential's guess instead, DFT relaxes the crystal into another form, with space group C2/m and 35.78 Å³ per atom, which is 6 meV per atom lower.", "Another structure of this formula, one from Alexandria in space group C2/m too, with much the same sites, lies 5 meV per atom below the crystal."]}, "run_times": {"this_property": ["r²SCAN+rVV10 single point with band energies, 7 runs (14 atoms, 108 k-points): from 22 s (bands at 128 k-points) to 85 s (bands at 947 k-points) on 16 vCPUs, summing to 5.5 min.", "BoltzTraP2, band interpolation and Boltzmann transport, 4 runs (14 atoms): from 3 s (6 bands, 51 irreducible k-points) to 6 s (6 bands, 947 irreducible k-points) on 4 vCPUs (AMD EPYC), summing to 15 s.", "Together these used 88 vCPU-minutes."]}}